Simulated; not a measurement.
{"formula": "Mg2SiO4", "space_group": "P-3m1", "property": "point defect", "of": {"defect": "Al on Mg's site", "site": ["Mg", "3f", 0.5, 0, 0.5]}, "method": {"name": "HSE06 supercell at one k-point, with the atoms held where r²SCAN left them after a search in PBEsol, and corrected for its size", "program": "VASP 6.6.1, with our DFT code for the band gap and the permittivities, and pydefect 0.10.1 for the correction", "known_error": "Twenty donors' levels were 0.13 eV from measured ones on average, but the eight deeper than 0.1 eV were 0.3 off and the worst 1.2."}, "notes": ["Charges from +1 to −1 were calculated, in a supercell of 84 atoms whose images lie 9.6 Å apart. There, at one mean-value k-point, away from Γ, VASP relaxed twelve defect structures with PBEsol, and then, with r²SCAN, the best at each charge that the defect held. A relaxation stops, often at its first step in the second functional, once it is predicted to gain under 4 meV more in the first or 8 meV in the second, and that gain is counted. One that runs out of steps may have up to 50 meV left. The size correction (after Kumagai and Oba) uses a static permittivity of 6.7 to 7.9 by axis. Of two sites it is on the one that is lowest at a charge of +1, by 1.08 eV in PBEsol. Its other charges were started only there, and on another site its levels may differ.", "Only the nearest neighbours are listed, so longer bonds may be left out.", "The remaining notes are on the crystal's structure and ground state.", "A real form can lie above another if it is made at high pressure or temperature. DFT can also misrank two forms, as r²SCAN puts rutile above anatase, and hcp Co above bcc.", "The gap in r²SCAN is typically 20 to 30% too narrow, by our tests."], "caution": "Some of these results are doubtful; see the notes after them.", "values": {"host_band_gap_eV": 6.67, "stable_charges": null, "transition_levels": [{"charges": "+1/-1", "above_valence_band_eV": null, "below_conduction_band_eV": null}]}, "structure": {"cell": {"a": 5.939, "c": 4.777}, "sites": [["Mg", "1a", 0, 0, 0], ["Mg", "3f", 0.5, 0, 0.5], ["Si", "2d", "1/3", "2/3", 0.073], ["O", "2d", "1/3", "2/3", 0.735], ["O", "6i", 0.1884, 0.8116, 0.2232]], "relaxed_in": "r²SCAN", "starting_structure": "a calculated one from the Materials Project"}, "ground_state": {"method": "r²SCAN", "program": "our DFT code", "energy_above_hull_meV_per_atom": 66, "magnetic_order": "none"}, "notes_on_the_results": {"notes": ["VASP then ran HSE06 on three of the defect's structures and on the perfect cell, with the atoms held. Those are the states that were stable in r²SCAN or might become so, and the hybrid hasn't tested any other charge. The valence-band top is the perfect cell's highest level, moved by r²SCAN's step from its k-point to the true top, and the gap of 6.7 eV is HSE06's by our DFT code.", "As the Fermi level rises through the gap, the defect's charge seems to go from +1 to −1. (+1/−1) isn't settled: at a charge of 0, the search for a trapped electron found only one that has at most a quarter of its orbital on any one atom, and whose depth this method can't give. Such a carrier can still be a small polaron that one atom shares with its neighbours. By r²SCAN or r²SCAN+rVV10, with the self-interaction taken out, most that we examined had over two thirds of their orbital on seven atoms. Whatever that state's energy, the charges +1 and −1 cross 6.55 eV above the valence-band top and 0.11 eV below the conduction-band bottom, so the donor level is at least that deep. The charge of −1 may not be stable at all, since the state at a charge of 0 may lie lower.", "Counting from the valence-band top, the study from r²SCAN's energies, in the same gap, has (+1/0) not settled; (0/−1) not settled. Not all of that study's levels are settled.", "At a charge of +1, it has 6 O at 1.94 Å, where Mg had 6 O at 2.05 to 2.09 Å. At a charge of −1, it has 4 O at 1.72 to 2.08 Å, where Mg had 6 O at 2.05 to 2.09 Å (of which 2 O are now 2.71 to 3.32 Å away), and lies 0.6 Å off the site, and 2 O atoms have moved 1.0 Å off their sites.", "In HSE06 some of the charge is in a band at a charge of 0, so that state is left out.", "At a charge of −1 the extra electrons spread widely from each of the search's usual starting structures that settled in PBEsol, whose conduction band lies too low. So four distorted starting structures were relaxed again at a k-point where that band lies 1.14 eV higher. The lowest structure that kept those electrons localised was relaxed in r²SCAN at the usual k-point, and kept them there too.", "These further numbers aren't settled. A state at a charge of 0 isn't counted, since some of the charge is in a band. If it is counted, then by HSE06's own states, at +1, 0 and −1, (+1/0) lies 0.11 eV inside the conduction band. The energy of an electron in a wide orbital depends on the cell. At its one k-point, the perfect crystal's lowest empty level lies 0.58 eV above the conduction-band bottom, and the electron gains up to 0.15 eV by exchange with itself.", "HSE06 often makes so wide a gap too narrow, by a few tenths of an eV or, in the widest, by over 2 eV, so levels may lie further from one edge or both than is given, and one just inside the true gap may be missed.", "The remaining notes are on the crystal's structure and ground state.", "The crystal lies 66 meV per atom above another structure of this formula, a measured one (COD 9014297) in space group Pnma."]}, "run_times": {"this_property": ["Our DFT code, r²SCAN single point (14 atoms, 80 k-points): 6 s on 4 vCPUs (AMD EPYC).", "Our DFT code, HSE06 single point (14 atoms, 48 k-points): 13 s on 16 vCPUs (AMD EPYC).", "Our DFT code, r²SCAN single point with band energies (14 atoms, 150 k-points, bands at 4 k-points): 9 s on 4 vCPUs (AMD EPYC).", "Our DFT code, r²SCAN DFPT Γ-point phonons, permittivity and Born charges with their ground state (14 atoms, 80 k-points, further k-points of its own for the field's response): 19 s on 16 vCPUs (AMD EPYC).", "pydefect, finite-size charge corrections, 20 runs: 2 to 5 s each on 4 vCPUs, summing to 64 s.", "Its runs, timed or not, include those on the perfect crystal, and the semilocal search for the defect's structures."]}}